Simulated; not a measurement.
{"formula": "MgHfCoPt", "space_group": "F-43m", "property": "magnetocrystalline anisotropy and orbital moments", "method": {"name": "r²SCAN with spin–orbit coupling, in the projected form, by second variation, summed by tetrahedra", "program": "dft", "known_error": "On 20 ferromagnetic metals in our tests, given their measured structures and orders, it had the measured easy direction for 16 and the anisotropy constant within a factor of two for 10, but another order can reverse its sign. r²SCAN has no unique form for spins that can tilt. On 60 random magnets with small cells, in the DFT code but with smearing, older PAW data and coarser k-meshes, the spin–orbit part in its multicollinear form, which we trust less, differed from the projected form's by a median of 21%, and had the other sign for 6. In the projected form, second variation came within 10% of self-consistent runs for 56 of the 58 of those that had both."}, "notes": ["With so heavy an element, second variation can be a third off a self-consistent result.", "The anisotropy is for 0 K, and includes the dipolar energy. We haven't tested the orbital moments against measurements.", "The remaining notes are on the crystal's structure and ground state.", "r²SCAN puts the magnetic metals Cr, Fe and Co too low in energy beside many of their compounds, so one that has been made can seem unstable, most of all where that element is among its competing phases.", "r²SCAN can give a metal moments that are too large, or that the real one lacks, and can choose the wrong order."], "structure": {"cell": {"a": 6.345}, "sites": [["Mg", "4a", 0, 0, 0], ["Hf", "4b", 0.5, 0.5, 0.5], ["Co", "4c", 0.25, 0.25, 0.25], ["Pt", "4d", 0.75, 0.75, 0.75]], "relaxed_in": "r²SCAN", "starting_structure": "a calculated one from the Alexandria database"}, "values": {"anisotropy_constant_MJ_per_m3": -4.19, "anisotropy_energy_meV_per_magnetic_atom": -1.7, "easy_plane_at_right_angles_to": "c", "direction_is_clear_of_the_k_point_error": true, "orbital_moments_μB": {"spins along c": {"Co": 0.054, "Pt": 0.032}, "spins along a": {"Co": 0.055, "Pt": 0.008}}}, "ground_state": {"method": "r²SCAN", "program": "dft", "energy_above_hull_meV_per_atom": 15, "magnetic_order": "antiferromagnetic"}, "notes_on_the_results": {"notes": ["In the calculated order, spins are opposed in 2/3 of the Co–Co pairs at 4.49 Å and in none at 6.34 Å. The real crystal's pattern can be another.", "Spin–orbit coupling is added to the collinear state by second variation. In r²SCAN the spin moments within atomic spheres are Co ±1.57, Pt ±0.06 μB.", "The spins lie in the plane at right angles to c. Along c they cost 1.67 meV per magnetic atom more, so K = −4.19 MJ/m³, to within about 0.08 from the k-points and how they are summed. The order has less symmetry than the crystal, and this is for the domain whose spins are reversed by the shortest step along [011] and kept by that along [110].", "In meV per magnetic atom, the energy along a less that along c is made of −1.64 from spin–orbit coupling in second variation with smearing, −0.02 from removing the smearing and −0.01 from the dipolar fields between the atoms (without a sample's shape). Half the change in each element's spin–orbit energy is Mg +0.00, Hf −0.31, Co −0.08, Pt −1.03. That splits what two elements cause together equally between them, and would add up to the first part if second order were exact.", "Orbital moments are means over a site's atoms, projected on orthogonalised (Löwdin) atomic orbitals, in second variation, and positive where parallel to the atom's spin.", "The dipolar part is summed over the spin density of the run without spin–orbit coupling. It leaves out each atom's field on itself, taking an atom to be all the points that lie nearest to it.", "In its projected form, r²SCAN sees the spin density only along the direction that is being tested, so a tilt of the spins away from that direction has no exchange field.", "The finest k-mesh has 11,664 points. The directions' energies are summed on it by tetrahedra, which have no smearing but converge more slowly with the k-mesh. The density, the spin and orbital moments and the elements' shares have a Gaussian smearing of 0.1 eV. The PAW data and the cutoff, of 627 eV, are the defaults of the DFT code."]}, "run_times": {"this_property": ["r²SCAN single point (8 atoms, 432 k-points, spin-polarised): 46 s on 4 vCPUs (Intel Xeon).", "NumPy and SciPy, dipolar sum over the spin density: 3 s on 4 vCPUs (Intel Xeon).", "r²SCAN single point with force-theorem magnetic anisotropy, continued from the converged state, 2 runs (8 atoms, 432 k-points, spin-polarised): 5.7 min (3,456-point k-mesh for the non-self-consistent bands) and 16 min (11,664-point k-mesh for the non-self-consistent bands) on 4 vCPUs (Intel Xeon).", "Together these used 91 vCPU-minutes."]}}